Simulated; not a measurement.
{"material": "amorphous Mg₀.₅Si₀.₅O₀.₉₁N₀.₃₉ on GaN", "family": "amorphous insulators on GaN and silicon carbide", "design": {"channel": "GaN", "host": "Mg", "guest": "Si", "share": 0.5, "nitrogen": 0.3}, "what": "one cell of amorphous Mg₀.₅Si₀.₅O₀.₉₁N₀.₃₉", "formula": "Mg28N22O51Si28", "method": "Quenched from the melt with the learned potential PET-MAD, which also gave the vibrations, and relaxed with its cell in r²SCAN (our DFT code). The gap with vibrations is from one snapshot, so its difference from the gap at rest is noisy. A gap is at Γ. It passes over one filled level for every 20 anions, and up to as many empty ones that are spread over fewer than ten atoms. The optical permittivity is from r²SCAN in VASP.", "check_against_measurements": {"summary": "Barriers for holes were compared with 18 photoemission values from three groups, mostly of simple oxides on GaN. A change of insulator within one group's values was 0.63 eV off, against 1.03 eV for predicting no change, but among the metal oxides alone it was hardly better than predicting no change. Barriers for electrons failed the same check (1.6 eV off, no better than no change), and oxynitrides, the interface's own dipole and the other properties are unchecked.", "properties": {"barrier for holes": {"bar": "missed, with an error in a change of 0.63 eV, where 0.5 was allowed and predicting no change gives 1.03", "least_change_taken_as_resolved": "0.65 eV"}}, "failed": {"barrier for electrons": "an error in a change of 1.63 eV, against a bar of 0.50 and 1.60 for predicting no change"}}, "known_limit": "Against 12 measured cases on GaN and SiC, ten of this method's conduction edges were within about 0.8 eV, as often high as low. MgO's was about 3 eV too low, and that of an oxide of Al and Ti 1.5 eV too high. So a change in the barrier for electrons between insulators was no better than predicting none.", "caveats": ["By our own rule, a cell is partly crystallised if its cations' strongest Bragg peak is over half a perfect crystal's. Glassy ones have 0.15 to 0.4 of it, and some lie between.", "The hybrid's gaps of these glasses can miss those of real films by about 2 eV either way. Silica's is 9.9 eV against a measured 8.9 (Afanas'ev and Stesmans, 2000), and MgO's barriers on GaN are 2.3 eV for holes and 0.1 for electrons, against a measured 1.2 and 2.8 (Supardan and colleagues, 2019)."], "quench_ps": 13.8, "partly_crystallised": false, "density_g_cm3": 2.687, "optical_permittivity_zz": 2.85, "gap_ev": {"r2scan": 3.666, "hse06": 4.579, "dielectric_dependent_pbe0": 6.201, "dielectric_dependent_pbe0_with_vibrations": 5.841}, "cations": {"Mg": {"anions_around": 4.5, "median_bond_angstrom": 2.069}, "Si": {"anions_around": 4.0, "median_bond_angstrom": 1.672}}, "largest_force_left_ev_angstrom": 0.049, "structure_from_learned_potential": {"lattice_angstrom": [[11.738, 0.0, 0.0], [0.0, 11.738, 0.0], [0.0, 0.0, 11.738]], "sites_fractional": [["O", 0.0378, 0.5987, 0.441], ["O", 0.1872, 0.1835, 0.2156], ["O", 0.3818, 0.6283, 0.5284], ["O", 0.8213, 0.4789, 0.5292], ["Mg", 0.9422, 0.0531, 0.0908], ["O", 0.2141, 0.5004, 0.6106], ["O", 0.4639, 0.9018, 0.2008], ["Si", 0.1583, 0.3652, 0.9593], ["O", 0.3201, 0.0553, 0.1044], ["Mg", 0.9299, 0.7232, 0.4152], ["Si", 0.7914, 0.2501, 0.9655], ["Si", 0.9731, 0.6615, 0.1243], ["Si", 0.7563, 0.4142, 0.079], ["Mg", 0.1434, 0.673, 0.2926], ["Mg", 0.8118, 0.447, 0.6946], ["Mg", 0.5936, 0.8898, 0.3151], ["N", 0.8361, 0.3954, 0.9502], ["O", 0.1324, 0.0817, 0.8375], ["Mg", 0.1512, 0.6506, 0.5483], ["Mg", 0.5464, 0.437, 0.6475], ["O", 0.7722, 0.9258, 0.2715], ["O", 0.0415, 0.3693, 0.2996], ["O", 0.2914, 0.6302, 0.2387], ["N", 0.2206, 0.2377, 0.9747], ["Mg", 0.1212, 0.0143, 0.2428], ["Si", 0.3681, 0.9952, 0.2246], ["O", 0.7373, 0.9096, 0.5625], ["Si", 0.416, 0.5847, 0.2287], ["O", 0.7273, 0.1898, 0.8512], ["O", 0.8193, 0.0785, 0.4414], ["N", 0.7198, 0.1251, 0.637], ["Mg", 0.5824, 0.3187, 0.8812], ["O", 0.5902, 0.554, 0.5137], ["O", 0.6034, 0.6616, 0.9164], ["Si", 0.3432, 0.2697, 0.5494], ["Si", 0.5015, 0.6615, 0.4646], ["O", 0.0947, 0.9753, 0.0667], ["N", 0.062, 0.4046, 0.0624], ["N", 0.4909, 0.4561, 0.9644], ["O", 0.2573, 0.2653, 0.4412], ["Mg", 0.3362, 0.2661, 0.3006], ["Si", 0.0402, 0.0224, 0.7584], ["O", 0.0602, 0.4241, 0.8589], ["O", 0.6058, 0.959, 0.8416], ["N", 0.8419, 0.9091, 0.0439], ["O", 0.8568, 0.4105, 0.1766], ["Mg", 0.0267, 0.9493, 0.541], ["O", 0.8281, 0.5808, 0.7846], ["Si", 0.7083, 0.0411, 0.5216], ["N", 0.933, 0.5963, 0.004], ["N", 0.0299, 0.8128, 0.9064], ["O", 0.2594, 0.4535, 0.8991], ["Si", 0.5011, 0.1389, 0.4125], ["O", 0.263, 0.9239, 0.2842], ["Si", 0.808, 0.7093, 0.7421], ["O", 0.0001, 0.0898, 0.644], ["O", 0.6631, 0.7905, 0.1436], ["Mg", 0.5138, 0.3485, 0.1169], ["O", 0.5277, 0.2593, 0.3535], ["N", 0.6842, 0.7202, 0.6732], ["Mg", 0.2665, 0.8412, 0.6796], ["Mg", 0.5266, 0.6919, 0.7609], ["Si", 0.0599, 0.7827, 0.7596], ["O", 0.4197, 0.3063, 0.8224], ["N", 0.7634, 0.6946, 0.4423], ["O", 0.378, 0.2649, 0.1412], ["Mg", 0.6385, 0.8316, 0.968], ["Mg", 0.2953, 0.1846, 0.8109], ["O", 0.8915, 0.1727, 0.0029], ["N", 0.4174, 0.396, 0.5437], ["Mg", 0.1396, 0.1729, 0.5462], ["Si", 0.1118, 0.8374, 0.0324], ["O", 0.3205, 0.9009, 0.5253], ["Si", 0.7318, 0.5545, 0.4585], ["N", 0.9611, 0.0717, 0.2581], ["Si", 0.6904, 0.7778, 0.541], ["Si", 0.7353, 0.2464, 0.7152], ["O", 0.246, 0.8384, 0.9984], ["Mg", 0.9952, 0.432, 0.4518], ["Mg", 0.4764, 0.9253, 0.5598], ["Mg", 0.232, 0.0064, 0.954], ["N", 0.5557, 0.7916, 0.4831], ["O", 0.932, 0.8885, 0.4177], ["O", 0.8644, 0.2906, 0.6924], ["N", 0.6596, 0.364, 0.7321], ["Si", 0.268, 0.194, 0.1025], ["O", 0.0113, 0.5656, 0.2196], ["O", 0.93, 0.758, 0.6955], ["Mg", 0.1678, 0.5331, 0.7716], ["Si", 0.8816, 0.9944, 0.3424], ["O", 0.4707, 0.8446, 0.9509], ["Mg", 0.7413, 0.0284, 0.783], ["Si", 0.3503, 0.5097, 0.6066], ["O", 0.7945, 0.7858, 0.867], ["N", 0.6791, 0.5366, 0.0863], ["O", 0.4052, 0.0923, 0.3161], ["Si", 0.4685, 0.9313, 0.8432], ["N", 0.0998, 0.906, 0.6961], ["Si", 0.9963, 0.4288, 0.1894], ["N", 0.1627, 0.6937, 0.7215], ["O", 0.4501, 0.4519, 0.2429], ["N", 0.0762, 0.7565, 0.1429], ["O", 0.1611, 0.786, 0.4299], ["O", 0.4678, 0.6391, 0.1056], ["O", 0.4391, 0.8529, 0.726], ["N", 0.1398, 0.0294, 0.4383], ["O", 0.6937, 0.4969, 0.3389], ["Mg", 0.7022, 0.6295, 0.2323], ["Mg", 0.542, 0.4188, 0.3842], ["Mg", 0.0535, 0.2089, 0.332], ["O", 0.3727, 0.0311, 0.8507], ["Si", 0.2218, 0.9142, 0.4281], ["N", 0.588, 0.0282, 0.4408], ["N", 0.4188, 0.5331, 0.7395], ["O", 0.5007, 0.645, 0.3259], ["O", 0.4359, 0.162, 0.5338], ["O", 0.0135, 0.2672, 0.4867], ["N", 0.6746, 0.2951, 0.0501], ["O", 0.9074, 0.9829, 0.825], ["O", 0.2611, 0.2302, 0.6544], ["Mg", 0.8963, 0.191, 0.5654], ["Mg", 0.3847, 0.7921, 0.0784], ["O", 0.8578, 0.7199, 0.1972], ["Si", 0.5571, 0.5716, 0.0139], ["Mg", 0.774, 0.5991, 0.9399], ["Si", 0.3959, 0.4395, 0.8559], ["Si", 0.9665, 0.4621, 0.9627], ["Si", 0.898, 0.8719, 0.9175], ["Si", 0.7909, 0.8417, 0.1586]]}, "structure_after_r2scan": {"lattice_angstrom": [[11.669, -0.08, 0.171], [-0.08, 11.866, 0.008], [0.171, 0.008, 11.569]], "sites_fractional": [["O", 0.0482, 0.5934, 0.4504], ["O", 0.1569, 0.1845, 0.2043], ["O", 0.3811, 0.6344, 0.542], ["O", 0.8164, 0.483, 0.5285], ["Mg", 0.9489, 0.051, 0.0887], ["O", 0.2231, 0.4959, 0.618], ["O", 0.4682, 0.9065, 0.1714], ["Si", 0.1578, 0.3645, 0.9591], ["O", 0.3221, 0.0742, 0.102], ["Mg", 0.9461, 0.7258, 0.4653], ["Si", 0.7948, 0.245, 0.9749], ["Si", 0.9767, 0.6597, 0.1168], ["Si", 0.7533, 0.4055, 0.0913], ["Mg", 0.1365, 0.6567, 0.2947], ["Mg", 0.7939, 0.4493, 0.6928], ["Mg", 0.5919, 0.8885, 0.3054], ["N", 0.8344, 0.3905, 0.9576], ["O", 0.1403, 0.0798, 0.8339], ["Mg", 0.1757, 0.6447, 0.5444], ["Mg", 0.5093, 0.3657, 0.6813], ["O", 0.771, 0.9172, 0.2764], ["O", 0.0596, 0.3799, 0.2963], ["O", 0.2715, 0.5486, 0.2592], ["N", 0.2225, 0.2412, 0.9739], ["Mg", 0.1229, 0.0199, 0.2471], ["Si", 0.3774, 0.0013, 0.2092], ["O", 0.7264, 0.9162, 0.5746], ["Si", 0.4079, 0.5683, 0.2383], ["O", 0.7401, 0.182, 0.859], ["O", 0.8219, 0.0734, 0.446], ["N", 0.7201, 0.13, 0.6407], ["Mg", 0.579, 0.3164, 0.9076], ["O", 0.5876, 0.5662, 0.5018], ["O", 0.6071, 0.65, 0.9294], ["Si", 0.3373, 0.2791, 0.5294], ["Si", 0.4972, 0.668, 0.4634], ["O", 0.0975, 0.9675, 0.0681], ["N", 0.061, 0.4063, 0.0633], ["N", 0.4868, 0.4486, 0.9737], ["O", 0.248, 0.2877, 0.4271], ["Mg", 0.2409, 0.3703, 0.2849], ["Si", 0.0462, 0.024, 0.7545], ["O", 0.0617, 0.4176, 0.8561], ["O", 0.6085, 0.9627, 0.8496], ["N", 0.8415, 0.9163, 0.0412], ["O", 0.8569, 0.3966, 0.1874], ["Mg", 0.0305, 0.9593, 0.5377], ["O", 0.8211, 0.5813, 0.7822], ["Si", 0.7051, 0.0448, 0.5256], ["N", 0.935, 0.5902, 0.9989], ["N", 0.0313, 0.8127, 0.9036], ["O", 0.2572, 0.4589, 0.907], ["Si", 0.5128, 0.1466, 0.3944], ["O", 0.2729, 0.9289, 0.2735], ["Si", 0.8046, 0.7097, 0.7415], ["O", 0.007, 0.0965, 0.6429], ["O", 0.6629, 0.7888, 0.1437], ["Mg", 0.5164, 0.3102, 0.1776], ["O", 0.568, 0.2612, 0.3391], ["N", 0.6774, 0.7259, 0.6811], ["Mg", 0.2705, 0.8475, 0.6706], ["Mg", 0.5267, 0.68, 0.7776], ["Si", 0.0618, 0.7832, 0.7535], ["O", 0.4151, 0.3096, 0.8183], ["N", 0.7761, 0.7027, 0.4576], ["O", 0.3477, 0.2931, 0.167], ["Mg", 0.6395, 0.8246, 0.96], ["Mg", 0.2904, 0.1835, 0.8026], ["O", 0.9003, 0.1783, 0.014], ["N", 0.4217, 0.3988, 0.541], ["Mg", 0.1382, 0.1777, 0.5261], ["Si", 0.119, 0.8341, 0.0275], ["O", 0.3259, 0.896, 0.5103], ["Si", 0.7333, 0.567, 0.4598], ["N", 0.9567, 0.0628, 0.2579], ["Si", 0.6884, 0.7828, 0.5459], ["Si", 0.737, 0.2459, 0.7263], ["O", 0.2539, 0.8445, 0.9894], ["Mg", 0.9879, 0.4338, 0.4589], ["Mg", 0.4797, 0.9292, 0.5467], ["Mg", 0.2363, 0.0134, 0.9576], ["N", 0.5613, 0.7943, 0.4731], ["O", 0.9337, 0.8866, 0.426], ["O", 0.8627, 0.2988, 0.6915], ["N", 0.6536, 0.3554, 0.7486], ["Si", 0.2596, 0.2052, 0.1098], ["O", 0.996, 0.5669, 0.2224], ["O", 0.9311, 0.7532, 0.687], ["Mg", 0.1712, 0.5385, 0.7754], ["Si", 0.8795, 0.9853, 0.347], ["O", 0.4723, 0.8179, 0.9157], ["Mg", 0.7453, 0.0254, 0.7811], ["Si", 0.3607, 0.5109, 0.614], ["O", 0.7971, 0.7879, 0.8662], ["N", 0.6791, 0.5273, 0.0933], ["O", 0.4345, 0.0934, 0.2912], ["Si", 0.4721, 0.9329, 0.833], ["N", 0.1001, 0.9074, 0.6895], ["Si", 0.9934, 0.4325, 0.1908], ["N", 0.1678, 0.6974, 0.7168], ["O", 0.4773, 0.4551, 0.2564], ["N", 0.0931, 0.7399, 0.1327], ["O", 0.1664, 0.7818, 0.417], ["O", 0.4523, 0.6302, 0.1117], ["O", 0.44, 0.8777, 0.7071], ["N", 0.1479, 0.0263, 0.4318], ["O", 0.7063, 0.5113, 0.3363], ["Mg", 0.7162, 0.632, 0.2243], ["Mg", 0.5557, 0.4182, 0.3995], ["Mg", 0.0219, 0.2128, 0.3129], ["O", 0.381, 0.0335, 0.8578], ["Si", 0.2265, 0.911, 0.417], ["N", 0.5897, 0.035, 0.4401], ["N", 0.4215, 0.5289, 0.7481], ["O", 0.4599, 0.6605, 0.3287], ["O", 0.432, 0.1781, 0.5064], ["O", 0.002, 0.2658, 0.4736], ["N", 0.6739, 0.2848, 0.0632], ["O", 0.9127, 0.9839, 0.822], ["O", 0.2615, 0.2286, 0.6397], ["Mg", 0.8935, 0.1901, 0.5702], ["Mg", 0.3924, 0.7916, 0.0617], ["O", 0.8613, 0.725, 0.1795], ["Si", 0.5538, 0.5597, 0.027], ["Mg", 0.7719, 0.5852, 0.9426], ["Si", 0.3945, 0.4407, 0.866], ["Si", 0.9662, 0.457, 0.9609], ["Si", 0.9009, 0.8739, 0.9157], ["Si", 0.7914, 0.8438, 0.1551]]}, "run_times": ["r²SCAN and HSE06 on the channel's crystal in our DFT code (4 atoms): 11 s on 16 vCPUs (Intel Xeon).", "melt, quench and vibrations of the glass with PET-MAD, 6 runs (129 atoms): 1,989 to 4,084 s each on 4 vCPUs (AMD EPYC).", "r²SCAN relaxation of the glass in our DFT code, 6 runs (129 atoms): 101 to 520 s each on 16 vCPUs (AMD EPYC, Intel Xeon).", "levels of the glass in our DFT code, once with HSE06 and twice with dielectric-dependent PBE0, 6 runs (129 atoms): 189 to 385 s each on 16 vCPUs (AMD EPYC, Intel Xeon).", "melt and quench of the insulator on the channel with PET-MAD, 10 runs (314 atoms): 998 to 2,123 s each on 16 vCPUs (AMD EPYC, Intel Xeon).", "r²SCAN relaxation of the stack in our DFT code, 10 runs (404 atoms): 343 to 2,618 s each on 16 vCPUs (AMD EPYC, Intel Xeon)."]}